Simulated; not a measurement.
{"formula": "Rb4MnAs2S8", "space_group": "P-1", "property": "relaxed structure and formation energy", "method": {"name": "r²SCAN+rVV10", "program": "dft"}, "notes": ["The hull is built from a list of measured and predicted phases of these elements, in the same method. Most of those were relaxed by a learned potential and then loosely by DFT, which in a few left the potential's cell as it was.", "In our tests the cohesive energies of 22 transition metals missed by 0.4 eV per atom on average, and a compound carries its elements' errors in proportion.", "A label such as Rb1 counts that element's sites, in the structure's order.", "Our list of phases has no other structure of this formula, so none was compared.", "Its gap is called direct or indirect in the zone of the magnetic cell, which is twice as large as the crystal's primitive cell and folds its bands.", "Without a U, the gap in r²SCAN+rVV10 of a compound with moments on an open d shell can be several times too narrow.", "r²SCAN+rVV10 can choose the wrong magnetic order, or give one to a crystal that really has none."], "values": {"formation_energy_eV_per_atom": -0.931, "energy_above_hull_meV_per_atom": 7, "cohesive_energy_eV_per_atom": 3.43, "band_gap_eV": 1.85, "gap_is_direct": true, "least_direct_gap_eV": 1.85, "density_g_per_cm3": 3.16, "volume_Å3_per_atom": 28.1, "magnetic_order": "antiferromagnetic", "kind_of_order_is_decided_in_this_method": true, "net_moment_μB_per_formula_unit": 0.0, "dimensions_of_bonding": 3, "is_polar": false, "nearest_neighbours_Å": {"As–S": 2.13, "Mn–S": 2.59, "Rb–S": 3.21}, "neighbours": {"Rb1": "9 S at 3.27 to 3.69 Å and 1 As at 3.64 Å [1 more As at 4.12 Å]", "Rb2": "8 S at 3.21 to 3.74 Å [1 more S at 4.34 Å]", "Rb3": "7 S at 3.28 to 3.69 Å", "Rb4": "9 S (8 at 3.39 to 3.61 and 1 at 4.11 Å) [1 more S at 4.85 Å]", "Mn": "6 S at 2.59 to 2.78 Å [MnS₆ octahedron, angles 80 to 105°]", "As1": "4 S (1 at 2.13, 2 at 2.17 and 1 at 2.20 Å) and 1 Rb at 3.64 Å", "As2": "4 S at 2.14 to 2.20 Å [AsS₄ tetrahedron, angles 102 to 113°]", "S1": "1 As at 2.13 Å and 5 Rb at 3.38 to 3.53 Å", "S2 and S7": "1 As at 2.17 to 2.20 Å, 1 Mn at 2.59 to 2.60 Å (As–S–Mn 86 to 88°) and 4 Rb at 3.37 to 3.74 Å", "S3": "1 As at 2.20 Å, 2 Mn at 2.65 and 2.78 Å and 3 Rb (1 at 3.29, 1 at 3.51 and 1 at 3.69 Å)", "S4": "1 As at 2.18 Å, 1 Mn at 2.59 Å (As–S–Mn 86°) and 4 Rb (3 at 3.34 to 3.61 and 1 at 4.11 Å)", "S5": "1 As at 2.17 Å, 1 Mn at 2.59 Å (As–S–Mn 88°) and 3 Rb (1 at 3.39, 1 at 3.50 and 1 at 3.60 Å)", "S6": "1 As at 2.14 Å and 4 Rb at 3.21 to 3.32 Å", "S8": "1 As at 2.16 Å and 6 Rb at 3.33 to 3.74 Å"}, "shortest_distances_of_other_pairs_Å": {"Rb–Rb": 3.77}, "lowest_mixture_of_other_formulas": [{"formula": "Rb3AsS4", "space_group": "Pnma", "share_of_atoms": 0.533, "formation_energy_eV_per_atom": -1.069, "structure_is_from": "Alexandria"}, {"formula": "RbAsS2", "space_group": "Cc", "share_of_atoms": 0.267, "formation_energy_eV_per_atom": -0.781, "structure_is_by_analogy": true}, {"formula": "MnS2", "space_group": "P-3m1", "share_of_atoms": 0.2, "formation_energy_eV_per_atom": -0.8, "structure_is_by_analogy": true}], "energy_above_that_mixture_meV_per_atom": 7}, "structure": {"cell": {"a": 9.017, "b": 9.115, "c": 11.07, "alpha": 105.99, "beta": 103.66, "gamma": 93.1}, "sites": [["Rb", "2i", 0.0689, 0.4846, 0.2499], ["Rb", "2i", 0.237, 0.0211, 0.0419], ["Rb", "2i", 0.3818, 0.3177, 0.882], ["Rb", "2i", 0.4001, 0.2617, 0.4822], ["Mn", "2i", 0.1511, 0.8621, 0.5728], ["As", "2i", 0.0473, 0.8878, 0.2706], ["As", "2i", 0.3664, 0.6879, 0.7581], ["S", "2i", 0.0153, 0.2634, 0.9231], ["S", "2i", 0.0269, 0.1241, 0.2717], ["S", "2i", 0.1034, 0.1691, 0.6149], ["S", "2i", 0.1921, 0.5838, 0.5744], ["S", "2i", 0.2734, 0.8676, 0.3843], ["S", "2i", 0.2811, 0.6689, 0.9186], ["S", "2i", 0.4053, 0.9277, 0.7558], ["S", "2i", 0.425, 0.4195, 0.2364]], "relaxed_in": "r²SCAN+rVV10", "before_relaxation": {"source": "a calculated one from the Materials Project", "space_group": "P-1", "cell": {"a": 9.121, "b": 9.254, "c": 11.233, "alpha": 105.71, "beta": 104.14, "gamma": 92.78}, "sites": [["Rb", "2i", 0.0666, 0.4833, 0.2498], ["Rb", "2i", 0.2359, 0.0167, 0.0406], ["Rb", "2i", 0.3809, 0.3185, 0.8797], ["Rb", "2i", 0.398, 0.2595, 0.4807], ["Mn", "2i", 0.1492, 0.8627, 0.5742], ["As", "2i", 0.0469, 0.8886, 0.2734], ["As", "2i", 0.3663, 0.6874, 0.7555], ["S", "2i", 0.0143, 0.2589, 0.9177], ["S", "2i", 0.0268, 0.121, 0.2728], ["S", "2i", 0.1035, 0.1652, 0.6151], ["S", "2i", 0.1903, 0.5875, 0.576], ["S", "2i", 0.2695, 0.8675, 0.388], ["S", "2i", 0.2852, 0.6691, 0.9152], ["S", "2i", 0.4045, 0.9235, 0.7541], ["S", "2i", 0.4286, 0.4207, 0.2408]]}}, "notes_on_the_results": {"notes": ["DFT reaches this structure both by itself and after a learned potential has taken the relaxation's first steps. No distortion of lower symmetry was looked for, except any that an order of spins or orbitals brings, so the crystal may be unstable against one.", "Through its 6 S, Mn shares edges with 1 Mn and 3 As. Through its 4 S, As1 shares edges with 2 Mn. Through its 4 S, As2 shares an edge with 1 Mn. That count leaves out Rb.", "The formation energy is relative to bcc Rb, antiferromagnetic δ-Mn (lower in r²SCAN+rVV10 than its usual form), grey As and orthorhombic S₈."], "on_the_method": {"known_error": "On compounds with a large volume per atom in our tests, it missed measured formation enthalpies by 0.06 eV per atom and volumes by 1.7% on average. Its competing phases and elements may have used any of our builds. Put on one zero, their energies agreed within 0.13 meV per atom in nine of ten, but about one magnetic run in fifty ended in another state."}}, "run_times": {"relaxation_and_ground_state": ["The learned potential PET-OMat, first guess at the structure, which DFT may not use (30 atoms): 14 s on 4 vCPUs (AMD EPYC).", "r²SCAN+rVV10 single point, 28 runs (spin-polarised): from 11 s (30 atoms, 12 k-points, light settings) to 62 s (30 atoms, 48 k-points) on 16 vCPUs (Intel Xeon), summing to 12 min.", "r²SCAN+rVV10 relaxation, 2 runs (30 atoms, 12 k-points, spin-polarised): 43 s (5 steps) and 73 s (7 steps) on 16 vCPUs (Intel Xeon).", "r²SCAN+rVV10 single point with band energies, 2 runs (60 atoms, 24 k-points, spin-polarised): 2.0 min (bands at 22 k-points) and 4.0 min (bands at 61 k-points) on 16 vCPUs (Intel Xeon).", "Together these used 5.3 vCPU-hours."]}}